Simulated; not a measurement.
{"formula": "(NH4)2Mg3(SO4)3(OH)2·2H2O", "space_group": "Cmc2_1", "property": "doping limits", "method": {"name": "r²SCAN+rVV10 supercells of the charged native defects, at one k-point, corrected for their size, and set against HSE06's band edges", "program": "VASP 6.6.1, with our DFT code for the band edges and the permittivity, and pydefect 0.10.1 for the correction", "known_error": "Where two crystals' limits differed by 0.75 eV or more, the one with the lower value had reached the higher measured carrier density in 26 of 26 p-type pairs, mostly against three oxides, and 36 of 47 n-type ones, and in wide gaps the limits can be too hopeful by 0.7 eV or more."}, "notes": ["A limit is the Fermi level at which the first of these native defects costs nothing, and says nothing of whether a dopant dissolves or is shallow.", "The remaining notes are on the crystal's structure and ground state.", "The gap in r²SCAN+rVV10 is typically 20 to 30% too narrow, by our tests."], "values": {"host_band_gap_eV": 7.23, "p_type_limit_above_valence_band_eV": null, "n_type_limit_below_conduction_band_eV": null, "growth_for_these_limits": "the one that needs the least gas", "are_only_lower_bounds": true}, "structure": {"cell": {"a": 17.955, "b": 7.447, "c": 9.773}, "sites": [["N", "8b", 0.1943, 0.0357, 0.0023], ["H", "4a", 0, 0.1958, 0.5068], ["H", "4a", 0, 0.473, 0.7565], ["H", "8b", 0.084, 0.1664, 0.7125], ["H", "8b", 0.1631, 0.2575, 0.7113], ["H", "8b", 0.1571, 0.0532, 0.5458], ["H", "8b", 0.219, 0.0207, 0.4177], ["H", "8b", 0.1677, 0.1528, 0.9777], ["H", "8b", 0.2354, 0.059, 0.0731], ["Mg", "4a", 0, 0.1984, 0.26], ["Mg", "8b", 0.085, 0.4602, 0.5432], ["S", "4a", 0, 0.1879, 0.939], ["S", "8b", 0.1725, 0.2994, 0.2694], ["O", "4a", 0, 0.0772, 0.8125], ["O", "4a", 0, 0.0707, 0.0606], ["O", "4a", 0, 0.3074, 0.4555], ["O", "4a", 0, 0.4531, 0.1753], ["O", "8b", 0.0672, 0.3026, 0.9363], ["O", "8b", 0.1136, 0.1605, 0.2592], ["O", "8b", 0.1189, 0.2325, 0.6549], ["O", "8b", 0.1605, 0.4091, 0.3931], ["O", "8b", 0.1711, 0.413, 0.1447], ["O", "8b", 0.2455, 0.209, 0.279]], "relaxed_in": "r²SCAN+rVV10", "starting_structure": "a measured one from the Crystallography Open Database"}, "ground_state": {"method": "r²SCAN+rVV10", "program": "our DFT code", "energy_above_hull_meV_per_atom": 0, "magnetic_order": "none"}, "notes_on_the_results": {"notes": ["The limits are from vacancies of N, H, Mg, S and O; the vacancies of whole OH, SO₄ and NH₄ ions; interstitial N, H, Mg, S and O; the antisites O on N, O on H, O on Mg, O on S, N on H, N on Mg, H on O, H on N, Mg on O, Mg on N, S on O, S on N, S on H, S on Mg, N on O, N on S, H on Mg, H on S and Mg on S. Of the sites of H and O, only three each were calculated. Net charges are in brackets, with any spin. With its electrons paired, each is taken at its usual charges, or, if it has none, at growing charges of both signs, up to one that is too great for it, and beyond 4 only as far as its ions' full charges lead. Unpaired electrons are tried where one of those states has a level for them. A listed state needn't be the defect's stable one anywhere in the gap, and at a high charge may include carriers that the host traps beside it. No molecular ion was calculated as an interstitial. The supercell has 152 atoms, and its images lie 9.7 Å apart. There, at one mean-value k-point, away from Γ, VASP relaxed 254 defect structures with PBEsol, and then, with r²SCAN+rVV10, each defect's best at each charge that it held. A relaxation stops, often at its first step in the second functional, once it is predicted to gain under 4 meV more in the first or 8 meV in the second, and that gain is counted. One that runs out of steps may have up to 50 meV left. The size correction (after Kumagai and Oba) uses a static permittivity of 5.7 to 8.6 by axis.", "Aligned by the mean electrostatic potential, HSE06's valence-band top lies 0.84 eV below r²SCAN+rVV10's, and its conduction-band bottom 0.48 eV above r²SCAN+rVV10's, whose gap is 5.91 eV with the supercell's settings. HSE06 can make a gap this wide too narrow, and both limits too hopeful. In our tests the limits were up to 0.7 eV too hopeful in main-group oxides and nitrides, and the gaps fell shortest in salts, while those of titanates and a tantalate were about right. The chemical potentials are bounded by the crystal's competing phases, calculated in our DFT code with r²SCAN+rVV10 at 0 K, and by H₂, N₂ and O₂ at 1000 K and 1 bar, with free energies from CODATA and the NIST-JANAF tables. Any lower form of its own formula is ignored.", "p-type limit: not settled, since a calculation gave no energy for the O vacancy (2+), interstitial S (4+), S on H (5+) and S on Mg (4+), which might pin first. The structures that did settle put it at 2.02 eV or more, counted from the valence-band top into the gap. With the Fermi level at that value, the SO₄ vacancy (2+) costs nothing. This is with chemical potentials, counted from the elements at 0 K, of −0.55 eV for N, −0.44 eV for H, −3.99 eV for Mg, 0.00 eV for S and −2.34 eV for O, in equilibrium with elemental S, solid Mg(OH)₂ from the Materials Project, solid MgSO₄·H₂O from the Materials Project and solid MgSO₄·7H₂O from the Materials Project. By these energies the crystal can't form from H₂, N₂ and O₂ at 1000 K and 1 bar (−0.71 eV for H, −1.03 eV for N and −1.10 eV for O), so the growth that needs the least of those gases is taken, whether or not it is the best. For p-type doping it is usually the worst.", "In that growth, with the Fermi level at the valence-band top, the formation energies, in the order in which the donors would pin it, are −4.03 eV for the SO₄ vacancy (2+), −1.84 eV for interstitial H (+), −3.44 eV for interstitial Mg (2+), −1.61 eV for H on O (+), −1.46 eV for the OH vacancy (+), −1.43 eV for O on N (+), −3.00 eV for Mg on N (3+), −0.52 eV for S on N (+), −0.20 eV for the N vacancy (+), 1.62 eV for Mg on N (+), 2.08 eV for interstitial N (+) and 4.50 eV for N on Mg (+). For a lower form of interstitial N (+), interstitial N (3+), O on H (+), O on H (3+), N on H (2+), a lower form of N on Mg (+), H on N (2+), Mg on O (2+) and S on O (2+) there is only a rough estimate from PBEsol, by which each would pin the Fermi level later. Around the SO₄ vacancy (2+), its 6 nearest H (at first 2.66 to 3.18 Å away) move by up to 0.7 Å outwards and 0.1 Å inwards, and its nearest Mg (at first 3.19 Å away) moves about 0.15 Å outwards, counted from where the ion's middle was.", "n-type limit: not settled, since a calculation gave no energy for the S vacancy (6−) and Mg on S (4−) and the atoms didn't settle around one form of the H vacancy (−), the Mg vacancy (2−), the NH₄ vacancy (−) and O on Mg (4−), which might pin first. The structures that did settle put it at 2.38 eV or more, counted from the conduction-band bottom into the gap. With the Fermi level at that value, N on O (−) costs nothing. This is in the same growth.", "In that growth, with the Fermi level at the conduction-band bottom, the formation energies, in the order in which the acceptors would pin it, are −2.38 eV for N on O (−), −2.27 eV for the H vacancy (−), −2.14 eV for H on Mg (−), −3.15 eV for interstitial O (2−), −0.68 eV for the N vacancy (−), −0.09 eV for interstitial H (−), 0.91 eV for interstitial N (−), 1.25 eV for O on H (−) and 3.26 eV for N on S (−). For a lower form of interstitial O (2−), a lower form of interstitial N (−), interstitial N (3−), a lower form of O on H (−), O on Mg (2−), O on S (2−), O on S (4−), O on S (6−), O on S (8−), N on H (2−), N on H (4−), N on Mg (−), N on Mg (5−), H on S (5−), Mg on O (2−), Mg on O (4−), Mg on N (−), S on O (2−) and S on O (4−) there is only a rough estimate from PBEsol, by which each would pin the Fermi level later. N on O (−) has 3 H at 1.02 to 1.06 Å, where O had 2 H at 0.98 Å, and one H atom has moved 0.7 Å towards the defect's site.", "The N vacancy (3+), interstitial S (6+), O on Mg (4+), O on S (2+), O on S (+), N on Mg (3+), N on Mg (2+), Mg on N (5+), Mg on N (4+), S on O (4+) and S on O (3+) are left out, since each doesn't hold that charge here, and takes electrons from the valence band or from distant atoms. The N vacancy (3−), O on H (3−) and Mg on N (3−) are left out, since each doesn't hold that charge here, and gives electrons to the conduction band or to distant atoms. The N vacancy (2+), the SO₄ vacancy (+), interstitial Mg (+), interstitial S (5+), O on Mg (2+), O on Mg (3+), N on H (4+), Mg on O (4+), the N vacancy (2−), interstitial O (−), O on H (2−), N on Mg (3−) and Mg on N (2−) are left out, since each gave no energy, so a limit may in truth lie deeper in the gap. Whether a defect holds a charge was tested only in PBEsol or r²SCAN, so a state that is left out might be held with the Fermi level between r²SCAN's band edge and HSE06's. One of the runs for each of interstitial N (+), interstitial N (3+), O on H (+), O on H (3+), O on Mg (4+), O on S (2+), N on H (2+), N on Mg (3+), S on O (2+), S on O (4+), interstitial N (3−), O on Mg (2−), O on Mg (4−), N on H (2−), N on H (4−), N on Mg (5−) and S on O (4−) gave no usable energy, so a cheaper form may have been missed."]}, "run_times": {"this_property": ["Our DFT code, r²SCAN single point, 2 runs (76 atoms): 16 s (3×3×3 k-mesh) and 31 s (72 k-points) on 16 vCPUs (AMD EPYC).", "Our DFT code, r²SCAN single point with band energies, 4 runs (76 atoms): from 21 s (3×3×3 k-mesh, bands at 10 k-points) to 41 s (3×3×3 k-mesh, bands at 34 k-points) on 16 vCPUs, summing to 2.0 min.", "Our DFT code, HSE06 single point with band energies (76 atoms, 12 k-points, bands at 1 k-point): 2.6 min on 32 vCPUs (Intel Xeon).", "Our DFT code, r²SCAN DFPT Γ-point phonons, permittivity and Born charges with their ground state (76 atoms, 3×3×3 k-mesh, further k-points of its own for the field's response): 18 min on 16 vCPUs (Intel Xeon).", "pydefect, finite-size charge corrections, 200 runs: 2 to 5 s each on 4 vCPUs, summing to 9.1 min.", "Our DFT code, r²SCAN DFPT permittivity and Born charges with their ground state (76 atoms, 3×3×3 k-mesh, further k-points of its own for the field's response): 65 s on 16 vCPUs (Intel Xeon).", "Our DFT code, RPA@r²SCAN dielectric matrix at one q-point with its ground state (76 atoms, 3 k-points, 2,726 empty bands, 100 eV screening cutoff): 10 min on 16 vCPUs (Intel Xeon).", "Our DFT code, DD-RSH-CAM single point (76 atoms, 12 k-points): 2.0 min on 32 vCPUs (Intel Xeon).", "Our DFT code, DD-RSH-CAM's screened stand-in single point with band energies (76 atoms, 12 k-points, bands at 1 k-point): 2.9 min on 32 vCPUs (Intel Xeon).", "Its runs, timed or not, include those on the perfect crystal, and any on an element, but not those behind its hull of competing phases."]}}